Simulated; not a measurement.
{"formula": "Y12MgNi6", "space_group": "Im-3", "property": "orbital make-up of the electronic states", "method": {"name": "r²SCAN, with Löwdin's projections of the states", "program": "our DFT code", "known_error": "In our tests on 61 crystals, our DFT code and VASP agreed within 0.05 eV on a centre and 1 point on a share nine times in ten, but another choice of orbitals often changes a share by 10 to 60% of itself, and typically moves a centre by 0.1 eV, or by 0.3 for an early metal's d and 0.7 for a metal's p."}, "notes": ["Our DFT code projects the states on free atoms' orbitals, made orthogonal by Löwdin's method, and our own script averages over energy, so counts and shares are approximate.", "A shell's centre is the mean energy of the middle 80% of its filled states, over all its element's atoms, and its marks are the means around their 10% and 90% points. Its count includes its share of the bonds, so a formally empty shell has one too.", "Energies are from the Fermi level, and states are counted down to −12 eV, or −17 for Y 4d. A shell may have gaps between its marks, so its centre is a mean and needn't be a level. Weight in a distant band can pull a mark far out, and the centre too.", "Densities of states are of both spins, and are converged to about 5%, except beside narrow peaks and in dips. Those at the Fermi level are averaged over about 0.1 eV, so beside a steep edge they take in its tail.", "The rest of the states lies in shells that aren't named, such as most elements' outer s, or in no orbital, as between the atoms. Most metals' empty p shells aren't projected on, so their neighbours' counts and shares take in part of that weight.", "The d shell of Y is wide enough to take in part of the neighbours' states, so its weight in the filled states and at the Fermi level can be too high."], "caution": "The crystal's structure or ground state is in some doubt; see the notes after the results.", "structure": {"cell": {"a": 9.781}, "sites": [["Y", "24g", 0, 0.1881, 0.3058], ["Mg", "2a", 0, 0, 0], ["Ni", "12e", 0.1198, 0, 0.5]], "relaxed_in": "r²SCAN", "starting_structure": "a calculated one from the Alexandria database"}, "values": {"filled_shells": {"Y 4d": {"electrons_per_atom": 2.1, "centre_eV": -1.44, "lower_mark_eV": -3.0, "upper_mark_eV": -0.1}, "Ni 3d": {"electrons_per_atom": 8.9, "centre_eV": -2.03, "lower_mark_eV": -2.8, "upper_mark_eV": -1.2}}, "states_at_the_fermi_level_per_eV_per_atom": 1.2, "mean_states_per_eV_per_atom_in_ranges_from_the_fermi_level": {"−1.5 to 0 eV": 0.95, "−0.3 to 0 eV": 1.28, "0 to 0.3 eV": 0.87, "0 to 1.5 eV": 1.0}, "shares_at_the_fermi_level_percent": {"Y 4d": 67, "Ni 3d": 13, "the rest": 20}, "states_at_the_fermi_level_per_eV_per_atom_of_its_element": {"Y 4d": 1.27, "Ni 3d": 0.5}}, "ground_state": {"method": "r²SCAN", "program": "our DFT code", "energy_above_hull_meV_per_atom": 6, "magnetic_order": "ferromagnetic", "kind_of_order_is_decided_in_this_method": false}, "notes_on_the_results": {"notes": ["Within 1.5 eV of the Fermi level the density of states, per eV and atom and averaged over about 0.1 eV, is highest (1.84) at the lower end of that range. Within 1.5 eV of the Fermi level it is lowest (0.45) at +0.40 eV.", "The remaining notes are on the crystal's structure and ground state.", "The magnetic order is undecided, since the lowest states are too close to rank with confidence. DFT often gives a metal weak moments that the real one lacks, so this one's may not be real."]}, "run_times": {"this_property": ["Our DFT code, r²SCAN single point with density of states, 2 runs (19 atoms, 10×10×10 k-mesh for the density of states, spin-polarised): 79 s (5×5×5 k-mesh) and 2.8 min (8×8×8 k-mesh) on 16 vCPUs (AMD EPYC)."]}}